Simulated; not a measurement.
{"step": "CH2C(CH2)NCCH2* → CH2CNCCH2* + CH2*", "face": "CoSi₂(110)", "about": "Part of a network of reactions for the thermal atomic layer deposition of CoSi2 on itself. The slab was cut from the crystal at rev-vdW-DF2's lattice (a = 5.349 Å), and is 7.6 Å thick, with its lowest 60% of atoms held and Co and Si outermost. In rev-vdW-DF2 its surface energy is 16% above that of the lowest face that was tried, (111), at chemical potentials midway between those of the film's equilibria with its two neighbouring solids. In rev-vdW-DF2's tests of this slab with Cl, CO and an adatom, a finer k-mesh than the energies' moved an energy of adsorption by up to 0.03 eV (1.8%), a wider cell (where the site was the same) by 0.02 eV (1.3%), and more held layers by 0.03 eV (1.8%), where the percentages are of those energies' mean size.", "method": "Plane-wave PAW DFT in our DFT code. rev-vdW-DF2 made the structures and vibrations, from starts that learned potentials proposed, and r²SCAN+rVV10, optB88-vdW and RPBE are single points on those structures. optB88-vdW is close kin to rev-vdW-DF2, so their agreement shows little, and RPBE has no dispersion, so it binds large fragments too weakly. A star marks what is adsorbed. Each fragment is alone in its cell on a clean face, where a film that grows is crowded and rough. Energies are electronic, with no zero-point energy unless they say so. The slab is Co30Si60, with its lowest 54 atoms held, in a cell of 1.21 nm² by 22.5 Å, with a dipole correction. Its k-mesh is 2×2 shifted for structures and 3×3 shifted for energies, which are extrapolated from a Gaussian smearing of 0.2 eV. Each energy had a search for lower electronic states. rev-vdW-DF2's also tested for a magnet, and the other methods have spin only where it found one. Wavenumbers are with the slab held still, so by the reduced mass the stretch of a bond to one of its atoms is too low, by up to about half where that atom is much the lighter. Reactants and products are each at their lowest found, and apart, from runs that aren't among those timed here. Atoms count as bonded within 1.22 times the sum of their covalent radii plus 0.1 Å, and hollows of different stacking aren't told apart.", "search": "The learned potential PET-MAD began 18 scans and 40 guesses with the bonds half made, and refined the lowest, which it also tried at 24 other places. Another learned potential climbed from 32 copies of the lowest tops. DFT tried 3 of the lowest paths, and a lower one may exist. Moves between sites and conformers are taken to be faster than the step. One calculator jumped between all these structures, which is the likely cause of any warning on its trajectory's energy.", "known_errors": ["Against 15 barriers of small molecules on Ru, Rh, Ir and NiAl, derived from measurements (three are those of functionals that match molecular beams, one of them RPBE), the mean absolute error was 0.41 eV (46% of the mean size) in rev-vdW-DF2, 0.50 (55%) in r²SCAN+rVV10, 0.35 (39%) in optB88-vdW and 0.16 (18%) in RPBE. On average rev-vdW-DF2 put the 7 from the gas 0.56 eV (77%) too low, the 5 splittings on the surface 0.29 eV (31%) too low and the 3 recombinations 0.28 eV (22%) too high. In rev-vdW-DF2, 29 differences between them of over 0.2 eV (0.87 on average) were 58% off, and 86% had the right sign. So rev-vdW-DF2 missed our pass mark (0.2 eV and 25%, with differences under 50% off and 85% right in sign). RPBE met it. Trends between faces are barely tested. No measured case had a halogen, a precursor or a large ligand, or was on Mo or a silicide.", "A random 162 steps were searched again on PET-MAD alone, about three times as hard and from another seed. In rev-vdW-DF2 its top was over 0.1 eV lower (about 14% of a typical barrier) in 24, and that much higher in 11. Only 10 of the lower ones were converged saddles that lead to the products, and those were at most 0.5 eV lower.", "As a test of the program alone, VASP made r²SCAN+rVV10 single points on the same structures for 1099 steps of smaller fragments without spin. Its barriers differed from our DFT code's by a mean 0.004 eV (0.6% of their mean size), and by at most 0.03."], "outcome": "The top is a saddle that was converged on DFT's forces, with a negative curvature along its mode. DFT relaxations from its two sides gave the structures before and after it. Those could stop at 0.05 eV/Å, so either may be a shelf and no true minimum.", "top_above_the_reactants_eV": {"rev-vdW-DF2": 1.37, "r²SCAN+rVV10": 1.38, "optB88-vdW": 1.43, "RPBE": 1.42, "range": "0.06 eV, 4% of their mean size (0.06 eV without RPBE)"}, "reaction_energy_eV": {"rev-vdW-DF2": -0.09, "r²SCAN+rVV10": -0.14, "optB88-vdW": -0.13, "RPBE": -0.11, "range": "0.05 eV, 43% of their mean size (0.05 eV without RPBE)", "signs": "agree"}, "rates": {"about": "By transition-state theory, at kT/h over the highest in free energy of the top and the two sides, with no tunnelling, diffusion or count of equivalent paths. Where two fragments meet, a constant is per site, and is to be multiplied by both coverages. The adsorbate's atoms vibrate harmonically on a rigid slab, with imaginary modes and those under 50 cm⁻¹ raised to that, which understates the entropy of what is loosely bound.", "°C": [200, 300, 400], "forward": {"rev-vdW-DF2_zero_point_change_to_the_top_eV": -0.11, "rev-vdW-DF2_prefactor_over_the_top_at_300_°C_per_s": "1.0e+13", "log10_rate_constant_per_s": {"rev-vdW-DF2": [-0.5, 2.0, 3.7], "r²SCAN+rVV10": [-0.6, 1.9, 3.6], "optB88-vdW": [-1.1, 1.5, 3.2], "RPBE": [-1.0, 1.5, 3.3], "range": [0.6, 0.5, 0.5], "range_without_RPBE": [0.6, 0.5, 0.5]}}, "backward": {"rev-vdW-DF2_zero_point_change_to_the_top_eV": -0.04, "rev-vdW-DF2_prefactor_over_the_top_at_300_°C_per_s": "7.0e+12", "log10_rate_constant_per_s": {"rev-vdW-DF2": [-2.3, 0.4, 2.2], "r²SCAN+rVV10": [-2.9, -0.1, 1.8], "optB88-vdW": [-3.4, -0.5, 1.5], "RPBE": [-3.1, -0.3, 1.7], "range": [1.1, 0.9, 0.7], "range_without_RPBE": [1.1, 0.9, 0.7]}}}, "in_rev-vdW-DF2": {"apart": {"CH2C(CH2)NCCH2*": "C to 1 Co (×3); C to 1 Si (×2); N to 1 Si", "CH2*": "C to 2 Si", "CH2CNCCH2*": "C to 1 Co (×2); C to 1 Si; N to 1 Si; C to 1 Co and 1 Si"}, "along_the_path": {"before": {"eV_against_the_top_on_the_structures_mesh": -1.27, "parting_C6–C7_Å": 1.47, "bonded": "C to 1 Co (×2); C to 1 Co and 1 Si; N to 1 Si; C to 1 Si"}, "top": {"eV_against_the_top_on_the_structures_mesh": 0.0, "parting_C6–C7_Å": 2.17, "bonded": "C to 1 Co (×2); C to 1 Co and 1 Si (×3); N to 1 Si"}, "after": {"eV_against_the_top_on_the_structures_mesh": -1.09, "parting_C6–C7_Å": 3.58, "bonded": "C to 1 Co (×2); C to 1 Co and 1 Si (×2); N to 1 Si; C to 1 Si"}}, "at_the_top": {"bonds_to_the_slab_Å": {"C1–Co(s)": [2.14], "C4–Si(s)": [1.94], "C4–Co(s)": [2.05], "N5–Si(s)": [1.85], "C6–Si(s)": [1.97], "C6–Co(s)": [2.25], "C7–Si(s)": [1.97], "C7–Co(s)": [2.01], "C10–Co(s)": [2.1]}, "own_bonds_Å": {"C1–C4": 1.41, "C4–N5": 1.46, "N5–C6": 1.38, "C6–C10": 1.42}, "bader_charge_e": -2.44, "bader_charges_e": {"C1": -0.12, "C4": -0.41, "N5": -1.36, "C6": -0.07, "C7": -0.65, "C10": -0.14}, "work_function_eV": {"clean": 5.09, "with_it": 4.51}, "d_band_centre_of_the_bonded_atoms_when_clean_eV": -1.17, "largest_move_of_a_slab_atom_Å": 0.25, "wavenumbers_cm-1": "266i 172 211 219 250 264 329 334 382 442 496 531 546 601 634 659 729 754 827 862 866 899 978 1057 1094 1266 1316 1328 1414 1438 2971 3002 3030 3057 3087 3116", "structure_Å": "C1 0.00 0.00 2.16; H2 0.19 -0.89 2.77; H3 -0.81 0.65 2.51; C4 1.02 0.51 1.34; N5 2.20 -0.33 1.17; C6 3.52 0.02 1.34; C7 4.62 -1.85 1.42; H8 3.77 -2.51 1.61; H9 5.12 -1.54 2.34; C10 4.07 1.11 2.07; H11 3.38 1.77 2.60; H12 5.03 0.98 2.56; Co(s) -0.33 -0.36 0.08; Si(s) 0.54 1.94 0.13; Si(s) 1.69 -1.59 -0.08; Co(s) 4.75 1.44 0.11; Si(s) 4.42 -0.77 -0.22; Co(s) 6.10 -2.17 0.10"}}, "run_times": ["a search for a fragment's poses with the learned potential PET-MAD (102 atoms): 1,185 s on 16 vCPUs (Intel Xeon).", "a search for a step's saddles with the learned potential PET-MAD (102 atoms): 1,182 s on 16 vCPUs (AMD EPYC).", "rev-vdW-DF2 search for a saddle and its ends in our DFT code, with the learned potential PET-MAD choosing the steps, 2 runs (102 atoms): 378 to 1,314 s each on 16 vCPUs (AMD EPYC, Intel Xeon).", "rev-vdW-DF2 relaxation of a slab in our DFT code (90 atoms): 25 s on 16 vCPUs (AMD EPYC).", "rev-vdW-DF2 single point on a slab in our DFT code, with a search for lower electronic states, 3 runs (90 to 102 atoms): 28 to 368 s each on 16 vCPUs (AMD EPYC, Intel Xeon).", "r²SCAN+rVV10 single point on a slab in our DFT code, with a search for lower electronic states, 2 runs (90 to 102 atoms): 157 to 234 s each on 16 vCPUs (AMD EPYC, Intel Xeon).", "optB88-vdW single point on a slab in our DFT code, with a search for lower electronic states, 2 runs (90 to 102 atoms): 46 to 66 s each on 16 vCPUs (Intel Xeon).", "RPBE single point on a slab in our DFT code, with a search for lower electronic states, 2 runs (90 to 102 atoms): 40 to 50 s each on 16 vCPUs (AMD EPYC, Intel Xeon).", "searches for saddles and their ends with a learned potential, and not DFT (102 atoms): 28 s on one shared H100.", "rev-vdW-DF2 force constants of an adsorbate by finite differences in our DFT code, 2 runs (102 atoms): 604 to 644 s each on 16 vCPUs (Intel Xeon)."]}